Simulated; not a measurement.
{"formula": "RbOH·H2O", "space_group": "Cmc2_1", "property": "point defect", "of": {"defect": "Cl on O's site", "site": ["O", "4a", 0, 0.1592, 0.4905]}, "method": {"name": "r²SCAN supercell at one k-point, searched from several starting structures in PBEsol, relaxed in VASP, given its energies by single points in our DFT code, corrected for its size, and set against HSE06's band edges", "program": "VASP 6.6.1 for the supercells' structures, with our DFT code for their energies, our DFT code for the band edges and the permittivity, and pydefect 0.10.1 for the correction", "known_error": "Twenty donors' levels were 0.15 eV from measured ones on average, but the seven deeper than 0.1 eV were 0.4 off and the worst 1.4; formation energies were 0.5 eV off for Schottky and Frenkel pairs, nearly all in halides, and a like calculation of neutral oxygen vacancies was 0.8 eV off. All those tests but the oxygen vacancies' had VASP's energies for the supercells, and not our DFT code's. The cells weren't relaxed again in our DFT code, which would usually change the energies only slightly."}, "notes": ["Charges from +1 to −1 were calculated, in a supercell of 72 atoms whose images lie 10.3 Å apart. There, at one mean-value k-point, away from Γ, VASP relaxed twelve defect structures with PBEsol, and then, with r²SCAN, the best at each charge that the defect held. A relaxation stops, often at its first step in the second functional, once it is predicted to gain under 4 meV more in the first or 8 meV in the second, and that gain is counted. One that runs out of steps may have up to 50 meV left. The size correction (after Kumagai and Oba) uses a static permittivity of 5.1 to 8.0 by axis. Of two sites it is on the one that is lowest at a charge of +1, by 0.11 eV in PBEsol. Its other charges were started only there, and on another site its levels may differ.", "The remaining notes are on the crystal's structure and ground state.", "The gap in r²SCAN is typically 20 to 30% too narrow, by our tests."], "caution": "Some of these results are doubtful; see the notes after them.", "structure": {"cell": {"a": 4.225, "b": 10.909, "c": 5.973}, "sites": [["Rb", "4a", 0, 0.1526, 0], ["O", "4a", 0, 0.1592, 0.4905], ["O", "4a", 0, 0.4666, 0.1015], ["H", "4a", 0, 0.4892, 0.2582], ["H", "8b", 0.1914, 0.1088, 0.5355]], "relaxed_in": "r²SCAN", "starting_structure": "a calculated one from the Materials Project"}, "values": {"host_band_gap_eV": 6.14, "stable_charges": [1, -1], "transition_levels": [{"charges": "+1/-1", "above_valence_band_eV": 4.06, "below_conduction_band_eV": 2.08}], "formation_energy_with_fermi_level_at_valence_band_top_eV": {"+1": -2.36, "-1": 5.76}, "formation_energy_with_fermi_level_in_mid_gap_eV": 0.71, "growth_for_these_energies": {"favours_the_defect": "most", "chemical_potentials_from_elements_at_0_K_eV": {"Cl": -2.47, "O": -1.82}, "in_equilibrium_with": ["H₂ gas at 1000 K and 1 bar", "solid RbOH·2H₂O from our own calculations", "solid RbCl from the Materials Project"]}}, "ground_state": {"method": "r²SCAN", "program": "our DFT code", "energy_above_hull_meV_per_atom": 0, "magnetic_order": "none"}, "notes_on_the_results": {"notes": ["Aligned by the mean electrostatic potential, HSE06's valence-band top lies 0.79 eV below r²SCAN's, and its conduction-band bottom 0.28 eV above r²SCAN's, whose gap is 5.07 eV with the supercell's settings. Unless it is said below, a deep level stays put while those edges move, so its depth changes by that edge's shift.", "The formation energies and levels are from single points in our DFT code with r²SCAN, at the same k-point, on the structures that VASP relaxed: the perfect cell's and the defect's at charges of +1, 0 and −1. The elements' energies are our DFT code's too, as the chemical potentials are. The structures, the spins and the orbitals that decide which states count are VASP's. So are r²SCAN's own gap and band edges above.", "The level (+1/−1) takes more than one electron at once (negative U), and there the charge 0 lies 1.63 eV higher.", "At a charge of +1, it has 2 H at 2.07 Å, where O had 2 H at 1.01 Å, and 2 H atoms have moved 1.1 Å away from the defect's site. At a charge of −1, it has 3 H at 2.15 to 2.97 Å and 1 Rb at 3.07 Å, where O had 2 H at 1.01 Å and 1 Rb at 3.04 Å (of which 1 H is now 3.36 Å away), and one H atom has moved 3.3 Å off its site.", "At a charge of −1 at least one starting structure didn't settle, or rearranged the whole cell, and is left out.", "With the Fermi level at the valence-band top, the formation energy is 3.33 eV at a charge of 0. By these runs that charge is never stable.", "Cl₂, H₂ and O₂ are taken as no richer than at 1000 K and 1 bar, and all else is at 0 K. With the Fermi level less than 2.36 eV above the valence-band top, or less than 0.38 eV below the conduction-band bottom, its energy is below zero, so it would form until it had pushed the Fermi level back. The supercell's shape and volume were held, and the strain around this Cl reaches its images, so the formation energies may be too high or too low.", "Only the nearest neighbours are listed, so longer bonds may be left out. HSE06 often makes so wide a gap too narrow, by a few tenths of an eV or, in the widest, by over 2 eV, so levels may lie further from one edge or both than is given, and one just inside the true gap may be missed. The edges' error also passes into the formation energies of charged states, and of those with a shallow or localised carrier.", "Another form of this crystal is 1 meV per atom lower, so this one may be unstable to a distortion that this supercell can't hold."]}, "run_times": {"this_property": ["Our DFT code, r²SCAN single point (12 atoms, 80 k-points): 7 s on 4 vCPUs (Intel Xeon).", "Our DFT code, HSE06 single point with band energies (12 atoms, 48 k-points, bands at 1 k-point): 20 s on 16 vCPUs (Intel Xeon).", "Our DFT code, r²SCAN single point with band energies (12 atoms, 144 k-points, bands at 4 k-points): 13 s on 4 vCPUs (Intel Xeon).", "Our DFT code, r²SCAN DFPT Γ-point phonons, permittivity and Born charges with their ground state (12 atoms, 80 k-points, further k-points of its own for the field's response): 17 s on 16 vCPUs (AMD EPYC).", "pydefect, finite-size charge corrections, 12 runs: 2 to 3 s each on 4 vCPUs (AMD EPYC), summing to 31 s.", "Our DFT code, r²SCAN single point, 4 runs (72 atoms, 1 k-point): from 21 s (charged cell) to 39 s (spin-polarised) on 4 vCPUs (Intel Xeon), summing to 1.7 min.", "Its runs, timed or not, include those on the perfect crystal, and any on an element, but not those behind its hull of competing phases."]}}